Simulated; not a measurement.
{"formula": "Ca6SnO8", "space_group": "Fm-3m", "property": "shifts of the vibrations at Γ with pressure", "method": {"name": "harmonic modes at Γ, from force constants by perturbation theory in r²SCAN, in cells with 2% less and more volume, with the shape and atoms relaxed", "program": "The DFT code, with our own scripts for the modes and their slopes", "known_error": "In our tests on 14 insulators without moments, half of 62 measured slopes, all under 10 cm⁻¹ per GPa, were met within 0.4, and nine in ten within 1.1."}, "notes": ["A Grüneisen parameter is −d ln ν/d ln V, and a slope is that times the frequency over the bulk modulus, both at zero pressure and 0 K.", "In our tests, two codes' Grüneisen parameters differed by up to 0.15 for lines above 170 cm⁻¹, and mostly by up to 0.4 for those from 90 to 150, and none under 90 was compared. For a line near 90 cm⁻¹ that pressure softens fast, they were −5.9 and −4.4.", "Polar modes are taken at their transverse frequencies.", "The values leave out spin–orbit coupling.", "The remaining notes are on the crystal's structure and ground state.", "The gap in r²SCAN is typically 20 to 30% too narrow, by our tests."], "values": {"highest_mode_slope_cm-1_per_GPa": 2.7, "highest_mode_gruneisen_parameter": 0.54, "least_gruneisen_parameter_of_modes_from_50_cm-1": 0.3, "modes": [{"frequency_cm-1": 128, "symmetry": "T2u", "allowed_in": "neither Raman nor infrared", "gruneisen_parameter": 1.6, "slope_cm-1_per_GPa": 1.9, "kinetic_energy_and_motion": "Ca 98%"}, {"frequency_cm-1": 165, "symmetry": "T1u", "allowed_in": "infrared", "gruneisen_parameter": 0.3, "slope_cm-1_per_GPa": 0.4, "kinetic_energy_and_motion": "Sn 50%, Ca 41%"}, {"frequency_cm-1": 196, "symmetry": "Eu", "allowed_in": "neither Raman nor infrared", "gruneisen_parameter": 2.01, "slope_cm-1_per_GPa": 3.6, "kinetic_energy_and_motion": "Ca 100%"}, {"frequency_cm-1": 200, "symmetry": "T2u", "allowed_in": "neither Raman nor infrared", "gruneisen_parameter": 1.36, "slope_cm-1_per_GPa": 2.5, "kinetic_energy_and_motion": "Ca 91%"}, {"frequency_cm-1": 281, "symmetry": "T1u", "allowed_in": "infrared", "gruneisen_parameter": 1.12, "slope_cm-1_per_GPa": 2.9, "kinetic_energy_and_motion": "Ca 93%"}, {"frequency_cm-1": 305, "symmetry": "T1u", "allowed_in": "infrared", "gruneisen_parameter": 2.35, "slope_cm-1_per_GPa": 6.6, "kinetic_energy_and_motion": "Ca 63%, O 37%"}, {"frequency_cm-1": 307, "symmetry": "T1g", "allowed_in": "neither Raman nor infrared", "gruneisen_parameter": 2.28, "slope_cm-1_per_GPa": 6.5, "kinetic_energy_and_motion": "O 100%; turns SnO₆ groups"}, {"frequency_cm-1": 328, "symmetry": "T1u", "allowed_in": "infrared", "gruneisen_parameter": 1.96, "slope_cm-1_per_GPa": 5.9, "kinetic_energy_and_motion": "O 70%, Ca 29%"}, {"frequency_cm-1": 332, "symmetry": "T2u", "allowed_in": "neither Raman nor infrared", "gruneisen_parameter": 2.27, "slope_cm-1_per_GPa": 6.9, "kinetic_energy_and_motion": "O 88%; bends SnO₆ groups"}, {"frequency_cm-1": 342, "symmetry": "T2g", "allowed_in": "Raman", "gruneisen_parameter": 1.74, "slope_cm-1_per_GPa": 5.5, "kinetic_energy_and_motion": "O 100%"}, {"frequency_cm-1": 387, "symmetry": "Eg", "allowed_in": "Raman", "gruneisen_parameter": 0.69, "slope_cm-1_per_GPa": 2.5, "kinetic_energy_and_motion": "O 100%; stretches Sn–O antisymmetrically"}, {"frequency_cm-1": 391, "symmetry": "A2u", "allowed_in": "neither Raman nor infrared", "gruneisen_parameter": 0.96, "slope_cm-1_per_GPa": 3.5, "kinetic_energy_and_motion": "Ca 100%"}, {"frequency_cm-1": 396, "symmetry": "T1u", "allowed_in": "infrared", "gruneisen_parameter": 0.79, "slope_cm-1_per_GPa": 2.9, "kinetic_energy_and_motion": "O 60%, Ca 23%, Sn 17%"}, {"frequency_cm-1": 466, "symmetry": "T1u", "allowed_in": "infrared", "gruneisen_parameter": 0.68, "slope_cm-1_per_GPa": 2.9, "kinetic_energy_and_motion": "O 92%; stretches Sn–O antisymmetrically"}, {"frequency_cm-1": 493, "symmetry": "T2g", "allowed_in": "Raman", "gruneisen_parameter": 1.11, "slope_cm-1_per_GPa": 5.0, "kinetic_energy_and_motion": "O 100%; bends SnO₆ groups"}, {"frequency_cm-1": 544, "symmetry": "A1g", "allowed_in": "Raman", "gruneisen_parameter": 0.54, "slope_cm-1_per_GPa": 2.7, "kinetic_energy_and_motion": "O 100%; stretches Sn–O symmetrically"}], "bulk_modulus_GPa": 108}, "structure": {"cell": {"a": 9.521}, "sites": [["Ca", "24d", 0, 0.25, 0.25], ["Sn", "4a", 0, 0, 0], ["O", "8c", 0.25, 0.25, 0.25], ["O", "24e", 0.2208, 0, 0]], "relaxed_in": "r²SCAN", "starting_structure": "a calculated one, made by putting other elements into a structure from the Materials Project or the Crystallography Open Database and relaxing it with the learned potential PET-OMat"}, "ground_state": {"method": "r²SCAN", "program": "dft", "energy_above_hull_meV_per_atom": 14, "magnetic_order": "none"}, "notes_on_the_results": {"notes": ["A separate calculation of its harmonic spectrum, by frozen waves, found no imaginary mode at its own wavevectors."]}, "run_times": {"this_property": ["r²SCAN relaxation in a fixed cell, 3 runs (15 atoms, 6×6×6 k-mesh): from 4 s (1 step) to 9 s (3 steps) on 16 vCPUs, summing to 22 s.", "r²SCAN DFPT Γ-point phonons with their ground state, 3 runs (15 atoms, 4×4×4 k-mesh): 14 to 45 s each on 16 vCPUs, summing to 74 s.", "Together these used 26 vCPU-minutes."]}}